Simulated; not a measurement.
{"formula": "HfIr3Ga2", "space_group": "P4/mmm", "property": "electric field gradients and quadrupole couplings", "method": {"name": "r²SCAN", "program": "dft", "known_error": "These runs use's own PAW data, which differ from the ground state's."}, "notes": ["The gradients are for atoms at rest. Vzz is the tensor's principal value of largest size. A coupling is the size of eQVzz/h, for the isotope's tabulated quadrupole moment Q (Stone, IAEA, INDC(NDS)-0833, 2021). A site's number counts its element's sites in the structure's order.", "Spin–orbit coupling is left out, which can move the gradients at and beside Hf and Ir. In our tests it moved some heavy elements' by next to nothing, and Bi's in Bi₂Se₃ by over half."], "caution": "Some of these results are doubtful; see the notes after them.", "values": {"sites": {"Hf": {"Vzz_1e21_V_per_m2": -9.69, "asymmetry": 0.0, "isotope": "177Hf", "quadrupole_coupling_size_MHz": 789, "highest_NQR_line_MHz": 169}, "Ir1": {"Vzz_1e21_V_per_m2": -1.89, "asymmetry": 0.0, "Vzz_axis": "along c", "isotope": "191Ir", "quadrupole_coupling_size_MHz": 37.4, "highest_NQR_line_MHz": 18.7}, "Ir2": {"Vzz_1e21_V_per_m2": -3.14, "asymmetry": 0.0, "Vzz_axis": "along c", "isotope": "191Ir", "quadrupole_coupling_size_MHz": 61.9, "highest_NQR_line_MHz": 30.9}, "Ga": {"Vzz_1e21_V_per_m2": -1.07, "asymmetry": 0.0, "isotope": "69Ga", "quadrupole_coupling_size_MHz": 4.41, "highest_NQR_line_MHz": 2.21}}}, "structure": {"cell": {"a": 2.986, "c": 10.034}, "sites": [["Hf", "1a", 0, 0, 0], ["Ir", "1d", 0.5, 0.5, 0.5], ["Ir", "2h", 0.5, 0.5, 0.1906], ["Ga", "2g", 0, 0, 0.3431]], "relaxed_in": "r²SCAN", "starting_structure": "a calculated one from the Alexandria database"}, "ground_state": {"method": "r²SCAN", "program": "dft", "energy_above_hull_meV_per_atom": 86, "magnetic_order": "none"}, "notes_on_the_results": {"notes": ["By Löwdin's projections in the DFT code, Ir1's d orbitals hold 8.15 electrons, and dxy + dx²−y² − (dxz + dyz)/2 − dz² is −0.07, with z along the axis of Vzz; Ir2's d orbitals hold 8.05 electrons, and dxy + dx²−y² − (dxz + dyz)/2 − dz² is −0.09, with z along the axis of Vzz. These counts move charge from anions to cations, so they compare only between sites with like neighbours, and to about 0.03 electron. A positive imbalance makes Vzz more positive, but uneven p orbitals, which aren't counted, often outweigh it.", "The gradient at Ir1 and Ir2 is less sure than the known error says.", "At Hf and Ga, a coarser mesh of k-points may change the gradient by up to a quarter, or by 0.04 × 10²¹ V/m² where it is small."]}, "run_times": {"this_property": ["r²SCAN single point with electric field gradients (6 atoms, 4,332 k-points): 46 s on 4 vCPUs (Intel Xeon).", "r²SCAN single point with electric field gradients on a coarser k-mesh as a check (6 atoms, 2,048 k-points): 32 s on 4 vCPUs (Intel Xeon).", "r²SCAN single point (6 atoms, 972 k-points): 19 s on 4 vCPUs (Intel Xeon).", "Together these used 6.5 vCPU-minutes."]}}